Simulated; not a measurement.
{"formula": "KBrF", "space_group": "I4/mmm", "property": "relaxed structure and formation energy", "method": {"name": "r²SCAN+rVV10", "program": "dft"}, "notes": ["A learned potential took the relaxation's first steps, and DFT finished it. No distortion of lower symmetry was looked for, except any that an order of spins or orbitals brings, so the crystal may be unstable against one.", "The hull is built from a list of measured and predicted phases of these elements, in the same method. Most of those were relaxed by a learned potential and then loosely by DFT, which in a few left the potential's cell as it was.", "The formation energy is relative to bcc K, solid Br₂ and F₂ molecules.", "Our list of phases has no other structure of this formula, so none was compared.", "The gap of a halide in r²SCAN+rVV10 is typically 25 to 35% too narrow, by our tests."], "values": {"formation_energy_eV_per_atom": -1.985, "energy_above_hull_meV_per_atom": 0, "cohesive_energy_eV_per_atom": 3.08, "band_gap_eV": 2.2, "gap_is_direct": false, "least_direct_gap_eV": 2.38, "density_g_per_cm3": 3.31, "volume_Å3_per_atom": 23.11, "magnetic_order": "none", "dimensions_of_bonding": 3, "is_polar": false, "nearest_neighbours_Å": {"Br–Br": 2.37, "Br–F": 2.48, "K–F": 2.58}, "neighbours": {"K": "5 F (1 at 2.58 and 4 at 2.70 Å) and 4 Br at 3.47 Å", "Br": "1 Br at 2.37 Å, 1 F at 2.48 Å (Br–Br–F 180°) and 4 K at 3.47 Å", "F": "1 Br at 2.48 Å and 5 K (1 at 2.58 and 4 at 2.70 Å)"}, "shortest_distances_of_other_pairs_Å": {"K–K": 3.8}, "lowest_mixture_of_other_formulas": [{"formula": "KF", "space_group": "Fm-3m", "share_of_atoms": 0.667, "formation_energy_eV_per_atom": -2.967, "structure_is_from": "the Materials Project"}, {"formula": "Br2", "share_of_atoms": 0.333}], "energy_above_that_mixture_meV_per_atom": -7}, "structure": {"cell": {"a": 3.796, "c": 19.243}, "sites": [["K", "4e", 0, 0, 0.1755], ["Br", "4e", 0, 0, 0.4385], ["F", "4e", 0, 0, 0.3098]], "relaxed_in": "r²SCAN+rVV10", "before_relaxation": {"source": "a calculated one, made by putting other elements into a structure from the Materials Project or the Crystallography Open Database and relaxing it with the learned potential PET-OMat", "space_group": "I4/mmm", "cell": {"a": 3.95, "c": 19.604}, "sites": [["K", "4e", 0, 0, 0.1757], ["Br", "4e", 0, 0, 0.4388], ["F", "4e", 0, 0, 0.3115]]}}, "notes_on_the_results": {"notes": ["The relaxed crystal is itself among the listed phases, one built by analogy with a form of CsBrF.", "No moments survive from a start with parallel spins.", "The band gap is indirect, from the zone-boundary point k = (0.5, 0, 0.5) to the zone-boundary point k = (0, 0, 1). The least direct gap lies at the zone-boundary point k = (0, 0, 1). Here k is in the reciprocal axes of the conventional cell."], "on_the_method": {"known_error": "On compounds with a large volume per atom in our tests, it missed measured formation enthalpies by 0.06 eV per atom and volumes by 1.7% on average. Its competing phases and elements may have used any of our builds. Put on one zero, their energies agreed within 0.13 meV per atom in nine of ten, but about one magnetic run in fifty ended in another state."}}, "run_times": {"relaxation_and_ground_state": ["The learned potential PET-MAD, first guess at the structure, which DFT may not use (6 atoms): 11 s on 4 vCPUs (AMD EPYC).", "r²SCAN+rVV10 single point, 2 runs (6 atoms): 7 s (288 k-points) and 8 s (72 k-points, spin-polarised) on 4 vCPUs (AMD EPYC).", "r²SCAN+rVV10 relaxation (6 atoms, 72 k-points, 6 steps): 12 s on 4 vCPUs (AMD EPYC).", "r²SCAN+rVV10 single point with band energies, 2 runs (6 atoms, 72 k-points): 5 s (bands at 15 k-points) and 8 s (bands at 60 k-points) on 4 vCPUs (AMD EPYC).", "Together these used 3.4 vCPU-minutes."]}}